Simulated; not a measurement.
{"film": "amorphous InGaZnO₄ of low density (5.24 g/cm³)", "defect": "one H in an oxygen vacancy", "method": "Plane-wave PAW DFT in VASP 6.6.1, with the potentials In_d, Ga_d_GW, Zn, O and H, at 450 eV, in a periodic amorphous cell of about 72 metal atoms, made self-consistent at the one k-point (¼, ¼, ¼). Each run begins with a rough one in PBEsol, which in a charged cell gives a BRMIX warning, as it starts from neutral atoms. Every run is a single point at a structure that r²SCAN relaxed in our DFT code, in a cell that a learned potential had quenched. A defect's structure is a minimum from a search about one site. It needn't be the lowest there, nor its charge the stable one. The cell has one defect for about 100 O, and a uniform background cancels any charge. Its O are matched to the perfect film's by the least movement, which also names any vacant site, and a distance from the defect is from the nearest of that site and its H. r²SCAN and LAK are meta-GGAs, and HSE06 is a screened hybrid. A quadrupole coupling, as NMR sees it, is C_Q = eQV_zz/h, where V_zz is the largest principal value in size of the electric field gradient at the nucleus, with the atoms at rest and no spin. η is that tensor's asymmetry, from 0 to 1, and near 1 the sign of C_Q means little. Q is 2.85783 for ²H, −25.58 for ¹⁷O, 772 for ¹¹⁵In, 107 for ⁷¹Ga and 122 for ⁶⁷Zn, in mb (Pyykkö, Mol. Phys. 116, 1328, 2018), the last good to 8%. The cores are frozen, so their polarisation is left out. The atoms described are any H, any hydroxyl's O, the nearest metal to any H on metal and, where electrons are trapped, the nearby metal or pair of metals whose spheres gain most s electrons in r²SCAN. Beside an H, those must also match the metals that hold the electrons in our DFT code. If that leaves no O or no metal, the most changed one is added, which is that within 4 Å whose 1s level the defect moves most, up or down. In, Ga and Zn count as bonded to O within 2.65, 2.35 and 2.5 Å, and to H within 2.45, 2.2 and 2.25, and H to O within 1.3.", "film's_making": "The film is modelled by 8 cubic, periodic and stoichiometric cells of 168 atoms, with no surface and no hydrogen of their own. A learned potential cooled each from a melt, at 10 K/ps from 1,900 to 700 K, in a swollen box that it then released, which left it less dense, with wider voids. r²SCAN relaxed the cells to zero pressure, though a cube keeps a shear stress of about 1 GPa, and aged them: it put a vacancy (neutral, and +2) or a proton at each O, or a hydride beside each metal atom, relaxed, undid that and relaxed again, and kept any form that was over 0.04 eV lower with no O–O or metal–metal bond. A wider search can still find lower ones. A sputtered or ALD film isn't made so, and its structure may differ.", "known_errors": "Against PySCF's r²SCAN with all electrons in 11 small molecules, the gradients at In, Ga and Zn were on average 10 to 12% too small with the usual potentials, and 2 to 4% with semicore ones, which free the next s and p shells. With either they were about 4% too small at O, and 3% too large at H. In four cells of amorphous InGaZnO₄, semicore potentials raised In's by 10%, Ga's by 9% and Zn's by 4%. No value here is corrected for that. In five defects' cells with the usual potentials, a cutoff of 600 eV or four k-points moved an element's in r²SCAN by under 1% on average. No larger cell was tried, and no second code has repeated a film.", "lab_check": "Against seven measured couplings of Zn, Ga and O in crystalline oxides and hydroxides, r²SCAN's median miss was 20%, which misses our bar of 15%, LAK's 20% and HSE06's 18%. r²SCAN's were 20 to 26% too small at three Ga, 43% at the one Zn, and up to 17% too large at three O. With semicore potentials, which we tried afterwards, its median miss was 18%. We found none at In or H, or in a film.", "series": "Quadrupole couplings: single H atoms in oxygen vacancies in amorphous InGaZnO₄ of low density (5.24 g/cm³)", "cell": {"name": "cell 2, site 101", "atoms_with_no_defect": "In24 Ga24 Zn24 O96", "side_Å": 13.11, "film's_density_g/cm³": 5.24}, "charge": "−1", "hydrogen_is": "H on metal", "metals_about_the_vacant_site_in_the_perfect_film": "InGa2Zn", "atoms_within_4_Å_of_the_defect_or_described_below,_by_their_numbers_in_this_cell,_xyz_in_Å": "the vacant site: 1.77 0.76 2.41; H 167: 0.00 0.00 0.00; Ga 25: -1.07 -0.36 1.01; Zn 51: 0.46 1.59 2.81; Zn 56: 0.52 -1.25 -1.39; In 13: 2.23 1.42 0.58; O 133: 1.11 0.55 -1.63; Ga 39: 3.22 1.90 3.73; O 104: 1.52 2.34 4.34; O 123: 3.43 0.13 4.25; Ga 32: -0.21 1.80 -1.87; O 136: 3.62 2.57 2.07; O 159: -0.82 0.10 2.78; O 90: -2.58 0.62 0.64; O 96: -1.31 -2.18 1.03; O 113: 1.50 -2.34 -0.16; O 109: -1.35 2.74 -0.72; In 15: 2.39 -1.62 4.42; O 100: -1.00 -2.07 -2.28; O 107: 0.68 -2.25 3.37; O 120: -1.77 1.01 -2.67; O 102: -0.77 3.01 2.32; O 89: 1.32 3.20 -0.07; In 6: 0.42 -3.34 1.39; Zn 63: 0.82 4.27 1.46; Ga 26: -0.98 -1.45 3.78; Zn 71: -2.27 -0.93 -3.08; Zn 62: 2.61 1.19 -2.74; O 163: 3.74 1.32 -1.00", "about_this_form": ["In r²SCAN this form's highest filled level lies over the conduction edge or within 0.3 eV of it, so in a larger cell the band may take its electrons.", "Its H is bonded as at charge +1, and metals nearby trap the two further electrons. Except in Ga-rich films with no In, such forms nearly always lie over their site's form at +1 in HSE06, even with the Fermi level at the conduction edge."], "nuclei": [{"nucleus": "²H of atom 167", "is": "an H on metal", "neighbours_(and_how_many_O_each_metal_has)": "Ga at 1.52 Å (3 O), Zn at 1.94 Å (4 O); nearest O at 2.05 and 2.73 Å", "C_Q_MHz": {"r²SCAN": 0.085, "LAK": 0.089, "HSE06": 0.085}, "η": {"r²SCAN": 0.19, "LAK": 0.19, "HSE06": 0.21}}, {"nucleus": "¹⁷O of atom 133", "is": "the most changed O within 4 Å", "neighbours_(and_how_many_O_each_metal_has)": "Ga at 1.84 Å (4 O), Zn at 1.91 Å (4 O), Zn at 1.97 Å (5 O), In at 2.63 Å (4 O); H at 2.05 Å", "from_the_defect_Å": 2.05, "in_the_perfect_film": "Ga at 1.89 Å (4 O), Ga at 1.91 Å (5 O), Zn at 2.04 Å (4 O), In at 2.42 Å (5 O)", "moved_from_there_Å": 1.64, "in_the_perfect_film_in_r²SCAN": {"C_Q_MHz": -2.66, "η": 0.5}, "C_Q_MHz": {"r²SCAN": 2.98, "LAK": 2.84, "HSE06": 3.12}, "η": {"r²SCAN": 0.89, "LAK": 0.95, "HSE06": 0.86}}, {"nucleus": "⁷¹Ga of atom 25", "is": "the nearest metal to an H on metal", "neighbours": "O at 1.83, 1.84 and 1.85 Å; H at 1.52 Å; nearest metal Ga at 2.97 Å", "from_the_defect_Å": 1.52, "in_the_perfect_film": "O at 1.81, 1.83, 1.87 and 1.89 Å; nearest metal Zn at 2.72 Å", "moved_from_there_Å": 0.26, "in_the_perfect_film_in_r²SCAN": {"C_Q_MHz": 15.7, "η": 0.72}, "C_Q_MHz": {"r²SCAN": -21.6, "LAK": -21.5, "HSE06": -22.1}, "η": {"r²SCAN": 0.56, "LAK": 0.56, "HSE06": 0.56}}, {"nucleus": "¹¹⁵In of atom 13", "is": "a metal with a share of the trapped electrons", "neighbours": "O at 2.10, 2.19, 2.34 and 2.63 Å; nearest metal Zn at 2.86 Å", "from_the_defect_Å": 2.0, "in_the_perfect_film": "O at 2.03, 2.08, 2.09, 2.21 and 2.42 Å; nearest metal Ga at 3.11 Å", "moved_from_there_Å": 0.13, "s_electrons_gained_in_r²SCAN": 0.17, "in_the_perfect_film_in_r²SCAN": {"C_Q_MHz": -319, "η": 0.65}, "C_Q_MHz": {"r²SCAN": -298, "LAK": -304, "HSE06": -324}, "η": {"r²SCAN": 0.93, "LAK": 0.92, "HSE06": 0.88}}], "other_atoms_within_4_Å": {"columns": "the atom (and its neighbours), its distance from the defect in Å, C_Q in MHz in the perfect film in r²SCAN, the same here in r²SCAN, LAK and HSE06, and η here in r²SCAN", "rows": ["Zn 51 (3 O, was 4 O) 1.60 25.6 18.1 18.0 17.8 0.23", "Zn 56 (4 O and 1 H, was 4 O) 1.94 31.1 39.3 39.7 39.5 0.14", "Ga 39 (4 O, was 5 O) 2.27 13.7 11.9 -11.8 12.3 1.00", "O 104 (Ga2Zn) 2.50 5.00 5.97 5.57 6.15 0.69", "O 123 (InGaZn) 2.56 -4.50 -4.99 -4.58 -5.28 0.93", "Ga 32 (4 O, was 5 O) 2.60 -10.8 -20.7 -20.7 -21.5 0.90", "O 136 (InGa2) 2.61 4.28 4.75 -4.30 4.97 0.95", "O 159 (Ga2Zn) 2.69 5.35 4.65 4.37 4.85 0.39", "O 90 (In2GaZn) 2.73 4.22 2.76 2.56 2.89 0.69", "O 96 (InGaZn, was InGaZn2) 2.75 3.26 5.22 4.92 5.38 0.18", "O 113 (In2Zn) 2.79 4.07 4.39 3.98 4.65 0.69", "O 109 (In2Ga, was In3Ga) 3.14 3.34 4.43 4.21 4.57 0.46", "In 15 (4 O) 3.17 272 244 238 259 0.38", "O 100 (GaZn2) 3.24 4.11 3.89 3.63 4.02 0.39", "O 107 (In2Ga) 3.35 6.34 6.15 5.75 6.42 0.42", "O 120 (InGa2Zn, was InGaZn) 3.36 3.71 -2.41 -2.27 -2.49 0.47", "O 102 (In2Zn2) 3.39 2.24 3.84 3.53 4.02 0.62", "O 89 (InZn2, was InGaZn2) 3.46 1.70 4.25 3.99 4.36 0.17", "In 6 (6 O) 3.64 231 269 266 283 0.74", "Zn 63 (5 O) 3.76 -20.2 -23.9 -24.3 -25.0 0.83", "Ga 26 (4 O) 3.78 11.6 13.8 13.7 14.2 0.59", "Zn 71 (4 O) 3.94 16.8 22.8 23.3 23.2 0.54", "Zn 62 (5 O, was 4 O) 3.97 -25.9 15.0 15.5 15.2 0.84", "O 163 (In2Zn2) 3.98 -3.54 3.16 3.05 3.24 0.81"]}, "run_times": ["r²SCAN ground state, with core levels and field gradients, in VASP, 2 runs (168 atoms): 926 to 1,088 s each on 16 vCPUs (AMD EPYC).", "LAK ground state, with core levels and field gradients, in VASP (168 atoms): 814 s on 16 vCPUs (AMD EPYC).", "HSE06 ground state, with core levels and field gradients, in VASP (168 atoms): 3,367 s on 16 vCPUs (Intel Xeon)."]}